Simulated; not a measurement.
{"series": "The residual resistivity of NiAl (CsCl type) with Cu on sites of Ni", "what_changes": "their number", "about": "These values are gathered from the members' own records, and the series may have further members that aren't given here. A pair of members is compared in the methods that have both. The methods disagree on it if two put it in opposite orders, each by more than any stated margin, and it's otherwise too close to tell if one is within that margin. Signs are counted likewise. A percentage is null where the mean size is within the margin. Agreement between methods doesn't show that they're right.", "quantities": [{"quantity": "the residual resistivity, in µΩ·cm", "methods_and_checks": ["The Kubo–Greenwood formula on plane-wave DFT in VASP, with our own extrapolation from an added scattering rate η to none, in three random supercells of about 200 sites, with their atoms at rest after relaxations by a learned potential and then PBEsol. The cells' scatter leaves a value unsure by several per cent or more, in all the methods alike, so close members' order is unsure. We didn't calculate whether a crystal would hold so much disorder. We compared about 680 of our results with about 3 defects for each 100 sites, in PBEsol, with the dilute limit by another method and program, which they needn't match exactly. In hosts with ample carriers, about 530 defects with no spin gave a median of 0.99 times that limit, with four fifths between 0.78 and 1.22 times, and all between 0.3 and 2.5. Another 70 weak scatterers, whose limit is under 5 µΩ·cm, gave 0.8 to 2.3 times, and 34 that were run with spin 0.2 to 1.9. In semimetals and other hosts with few carriers, 46 gave 0.1 to 3.3 times. That leaves out the cases that we call unresolved and ten whose guests lay in another place, and no larger amount was compared. The functionals share these errors, so their spread is no bound on them. This method narrowly passed its lab check on crystals. r²SCAN (or PBEsol, for three with moments) was off by a factor of 1.32 on average, where our limit for passing is 1.35, against the measured residual resistivities of 21 crystals with 2 to 26% of vacancies or solutes. It gave 0.6 to 1.3 times the measured value, but 3.5 times for one nitride whose perfect crystal is unstable. It put in the right order all ten pairs that differ only in amount, and whose measured values differ by over 20%. None had interstitials or exchanged atoms, and none was of NiAl, TiN, Ru, Mo, Rh or Ir."], "members": [{"member": "6.1 for each 100 of all its sites, which is 12% of its Ni sites", "r²SCAN": 4.1, "PBEsol": 3.8, "LDA": 3.6}, {"member": "11.8 for each 100 of all its sites, which is 24% of its Ni sites", "r²SCAN": 6.7, "PBEsol": 6.3, "LDA": 6.1}, {"member": "25.0 for each 100 of all its sites, which is 50% of its Ni sites", "r²SCAN": 7.6, "PBEsol": 7.0, "LDA": 6.7}], "agreement": {"margin": 2.0, "all methods": {"on_each_member's_sign": {"agree": 3, "disagree": 0}, "on_each_pair's_order": {"agree": 2, "disagree": 0, "too_close_to_tell": 1}}, "PBEsol against r²SCAN": {"on_each_member's_sign": {"agree": 3, "disagree": 0}, "on_each_pair's_order": {"agree": 2, "disagree": 0, "too_close_to_tell": 1}, "mean_difference": -0.433, "mean_absolute_difference_as_percent_of_the_mean_size": 7.1, "mean_absolute_difference_in_changes_between_members_as_percent_of_their_mean_size": 8.6}, "LDA against r²SCAN": {"on_each_member's_sign": {"agree": 3, "disagree": 0}, "on_each_pair's_order": {"agree": 2, "disagree": 0, "too_close_to_tell": 1}, "mean_difference": -0.667, "mean_absolute_difference_as_percent_of_the_mean_size": 10.9, "mean_absolute_difference_in_changes_between_members_as_percent_of_their_mean_size": 11.4}}}]}